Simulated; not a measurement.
{"material": "A free film of rock salt (Fm-3m) MgO with (100) faces, 8 layers of cations thick, in a 2×2 cell, at its crystal's own lattice, with 2 × (HCl taken up) on each face of the cell", "series": ["A free film of rock salt (Fm-3m) MgO with (100) faces, 8 layers of cations thick, in a 2×2 cell, at its crystal's own lattice, with both faces ended alike. What changes is the ending."], "method": "Plane-wave PAW DFT in VASP 6.6.1, with static nuclei and a 600 eV cutoff, on a neutral periodic film of Mg32O32Cl4H4 with 14 Å of vacuum and a dipole correction. It was cut from the crystal's r²SCAN+rVV10 structure (indexed on a cell of 4.187, 4.187 and 4.187 Å at 90.0°, 90.0° and 90.0°), with a face of 5.921 × 5.921 Å at 90.0°. Energies are on a 2×2 k-mesh that is shifted off Γ. Levels are on a 3×3 one with Γ, which can miss a band's edge, and so are HSE06's energies, as differences from r²SCAN+rVV10's. One-shot HSE06 is HSE06's energy and levels on r²SCAN+rVV10's orbitals, without self-consistency. There is no vibrational energy, substrate or electrode. The learned potential PET-MAD, with an electrostatic term of ours, relaxed 483 arrangements of a face on 1 cut of the crystal, with the inside held, and then 48 whole films. It also relaxed 2 starts made from the forms that like films take at another thickness or strain, in a smaller cell or in a like compound. With steps from PET-MAD, r²SCAN+rVV10 relaxed 5 structures, and this is the lowest that keeps the phase. The others ended +0.00, +0.10, +0.10 and +0.21 eV from it. No larger cell was searched, and no other phase unless this film or a like one fell into it. Its cations were cut only as they can be in the face's smallest cell. Every atom was free, with no symmetry. The other functionals' values are single points on that structure and on its crystal's. By our own marks, a film keeps its phase if at most a twentieth of its middle layers' bonds break, as few are new, and as vectors they lie within 0.35 Å of the crystal's on average. A bond that moves by over 1.2 Å counts as broken.", "known_errors": ["We have no measured energy for this sort of ending.", "The crystals' ionisation energies in HSE06, one-shot or self-consistent, against 9 from photoemission on oxides and GaN: 7% off on average (our mark is 10%), and 3 are too large in size; the changes between them are 71% off (mark 50%), and 24 of 27 go the right way. This missed our marks.", "A search with twice the effort, from another seed, found a lower form, by over 0.02 J/m², in 3 of 34 films with an ending or moved ions that keep their phase. The largest gain was 0.09 J/m², or 8% of their mean surface energy.", "The records give the forms so found, but a film with no such start may have missed as much.", "With hydrogen on the faces, the levels depend on which of several nearly tied arrangements is lowest. In 33 of our first 94 watered films with several forms, those within 0.1 eV of each other differed by over 0.5 eV in the vacuum's step, and by up to 1.9 eV, or 30% of an ionisation energy.", "In PBEsol, Quantum ESPRESSO's energies for each area differ from VASP's by 1.1% on average, in 82 of our bare films.", "On average over the 12 of our bare MgO films that had both, one-shot HSE06 differs from self-consistent HSE06 by 0.3% in the energy for each area, +0.18 eV (+3.1%) in the ionisation energy and +0.05 eV (+1.3%) in the gap."], "thickness_at_the_crystal's_density_nm": 1.67, "r²SCAN+rVV10_phase": "Of the 144 bonds that its middle has as cut, it has broken 0, and it has made 0 new. As vectors they lie 0.02 Å from the crystal's. The coordination there is 6.0. So it keeps its phase.", "energies": {"about": "The film's energy over that of its crystal and the gases, for the area of its two faces, so it's their mean. The cell takes up 4 HCl, as free molecules at 0 K.", "surface_energy_J_per_m2": {"r²SCAN+rVV10": 0.419, "r²SCAN": 0.367, "PBEsol": 0.272, "LDA": 0.201, "one-shot HSE06": 0.372, "spread_as_percent_of_the_main_value": 52}, "the_compound's_usual_phase": "rock salt (Fm-3m)", "the_film's_energy_over_that_phase's_crystal_and_the_gases_meV_per_cation": {"r²SCAN+rVV10": 57.3, "r²SCAN": 50.2, "PBEsol": 37.1, "LDA": 27.4, "one-shot HSE06": 50.8}, "coverage": "5.70 × (HCl taken up) per nm²", "energy_of_the_change_from_the_bare_film_eV": {"for": "each (HCl taken up)", "r²SCAN+rVV10": -0.946, "r²SCAN": -0.799, "PBEsol": -0.798, "LDA": -1.087, "one-shot HSE06": -0.666, "methods_agree_on_the_sign": "yes"}}, "r²SCAN+rVV10_stress": {"about": "The film's stress beyond its crystal's, as the mean of its two faces. It's positive where a face would shrink, and x is along the cell's first axis.", "surface_stress_N_per_m": {"xx": 0.88, "yy": 1.18, "xy": 0.08}}, "levels_eV": {"the_top's_vacuum_over_the_bottom's": {"r²SCAN+rVV10": -1.64, "r²SCAN": -1.65, "PBEsol": -1.53, "LDA": -1.5}, "about_the_edges": "Against the vacuum beside each face. The film's own edges are its last filled and first empty levels, wherever in the film they lie. The crystal's edges are those of the bulk, placed by the mean potential at the middle layers' cations, so they leave out surface states and confinement.", "the_film's_own_edges": {"r²SCAN+rVV10": {"top": {"ionisation_energy": 7.07, "electron_affinity": 2.77}, "bottom": {"ionisation_energy": 8.71, "electron_affinity": 4.41}, "gap": 4.3}, "one-shot HSE06": {"top": {"ionisation_energy": 7.72, "electron_affinity": 2.6}, "bottom": {"ionisation_energy": 9.36, "electron_affinity": 4.24}, "gap": 5.12}}, "the_crystal's_edges": {"r²SCAN+rVV10": {"top": {"ionisation_energy": 8.1, "electron_affinity": 2.35}, "bottom": {"ionisation_energy": 9.74, "electron_affinity": 3.99}, "gap": 5.75}, "one-shot HSE06": {"top": {"ionisation_energy": 8.88, "electron_affinity": 2.28}, "bottom": {"ionisation_energy": 10.52, "electron_affinity": 3.92}, "gap": 6.6}}, "change_in_the_crystal's_ionisation_energy_from_the_bare_film_as_the_faces'_mean": {"r²SCAN+rVV10": 3.46, "one-shot HSE06": 3.46, "methods_agree_on_the_sign": "yes"}}, "r²SCAN+rVV10_structure": {"about": "Coordinations are Hoppe's effective ones, with their weighted bond lengths. An anion's charge is Bader's, with its hydrogens'. A face's anions are those down to 1.2 Å under its outer layer of cations.", "space_group_within_0.05_A": "P1", "its_cut_leaves_two_like_faces": true, "the_crystal": {"coordination": 6.0, "bond_A": 2.093, "bader_charge_e": 1.67, "anions": ["4 O on 6 cations at 2.09 Å, -1.67 e"]}, "layers_of_cations_from_the_top": {"coordination": [5.3, 5.9, 6.0, 6.0, 6.0, 6.0, 6.0, 5.1], "bond_A": [2.132, 2.09, 2.095, 2.094, 2.093, 2.095, 2.088, 2.122], "bader_charge_e": [1.68, 1.67, 1.67, 1.67, 1.67, 1.67, 1.67, 1.68]}, "spacings_between_them_A": [2.147, 2.089, 2.097, 2.093, 2.097, 2.082, 2.18], "their_changes_from_the_crystal's_percent": [2.6, -0.2, 0.2, 0.0, 0.2, -0.5, 4.1], "each_face's_anions_and_any_foreign_ones_inside": {"top": ["1 Cl on 1 cation at 2.49 Å, -0.73 e", "1 ClH on 1 cation at 2.65 Å, -0.10 e", "3 O on 5 cations at 2.07 Å, -1.66 e", "1 OH on 5 cations at 2.20 Å, -0.93 e"], "bottom": ["2 Cl on 1 cation at 2.35 Å, -0.75 e", "2 O on 5 cations at 2.02 Å, -1.65 e", "2 OH on 5 cations at 2.17 Å, -0.96 e"]}, "cell_A": [[5.921, 0.0, 0.0], [0.0, 5.921, 0.0], [0.0, 0.0, 33.7]], "fractional_positions": {"Cl": "0.4396 0.4305 0.7927; 0.0970 0.9967 0.7881; 0.3113 0.8346 0.2073; 0.6857 0.3342 0.2073", "H": "0.2941 0.2495 0.7903; 0.2347 0.7745 0.7462; 0.5259 0.4787 0.2472; 0.4718 0.9787 0.2472", "O": "0.2533 0.7431 0.7174; 0.7489 0.7496 0.7132; 0.7486 0.2508 0.7116; 0.2493 0.2502 0.7107; 0.0006 0.9973 0.6510; 0.4969 0.5039 0.6509; 0.4971 0.9971 0.6508; 0.0009 0.5037 0.6508; 0.7490 0.2504 0.5888; 0.2491 0.2504 0.5886; 0.7491 0.7504 0.5885; 0.2490 0.7505 0.5881; 0.9990 0.0006 0.5264; 0.4993 0.5002 0.5264; 0.9990 0.5002 0.5264; 0.4993 0.0006 0.5264; 0.2490 0.2504 0.4642; 0.7494 0.7504 0.4642; 0.2490 0.7505 0.4642; 0.7494 0.2505 0.4642; 0.4991 0.5005 0.4023; 0.4992 0.0005 0.4023; 0.9991 0.0005 0.4020; 0.9992 0.5005 0.4020; 0.2525 0.7509 0.3397; 0.7456 0.2509 0.3397; 0.7452 0.7505 0.3396; 0.2529 0.2504 0.3396; 0.9989 0.0002 0.2801; 0.9990 0.5001 0.2801; 0.4896 0.5108 0.2768; 0.5083 0.0106 0.2768", "Mg": "0.9891 0.0132 0.7167; 0.5064 0.4888 0.7158; 0.5075 0.0097 0.7123; 0.9909 0.4906 0.7122; 0.7491 0.7505 0.6516; 0.2488 0.2502 0.6510; 0.7491 0.2502 0.6505; 0.2485 0.7510 0.6491; 0.4994 0.5007 0.5887; 0.9986 0.0002 0.5886; 0.9987 0.5007 0.5885; 0.4995 0.0001 0.5885; 0.2491 0.2504 0.5264; 0.7492 0.7504 0.5264; 0.7492 0.2504 0.5263; 0.2491 0.7504 0.5263; 0.4992 0.5004 0.4643; 0.4992 0.0005 0.4642; 0.9991 0.0005 0.4642; 0.9992 0.5004 0.4642; 0.2496 0.2504 0.4021; 0.7488 0.7505 0.4021; 0.2495 0.7505 0.4019; 0.7488 0.2505 0.4019; 0.4992 0.5005 0.3403; 0.4989 0.0005 0.3403; 0.9991 0.0004 0.3401; 0.9991 0.5004 0.3401; 0.7646 0.7501 0.2773; 0.2334 0.2501 0.2773; 0.2266 0.7477 0.2738; 0.7712 0.2476 0.2738"}}, "run_times": ["a crystal's r²SCAN+rVV10 relaxation in VASP, with steps from PET-MAD (2 atoms): 89 s on 8 vCPUs (AMD EPYC).", "a search of the faces with the learned potential PET-MAD, 5 runs (16 to 72 atoms): 85 to 399 s each on 16 vCPUs (AMD EPYC, Intel Xeon).", "a film's r²SCAN+rVV10 relaxation in VASP, with steps from PET-MAD (16 atoms): 178 s on 16 vCPUs (AMD EPYC).", "a film's r²SCAN+rVV10 relaxation in VASP, with steps from PET-MAD, 5 runs (72 atoms): 418 to 3,703 s each on 32 vCPUs (AMD EPYC, Intel Xeon).", "relaxations with the learned potential PET-MAD, 2 runs (72 atoms): 31 to 44 s each on 8 vCPUs (Intel Xeon).", "a film's single points in VASP, in r²SCAN+rVV10, r²SCAN, PBEsol and the LDA, with Bader's charges by critic2 (72 atoms): 712 s on 32 vCPUs (AMD EPYC).", "a film's one-shot HSE06 single point in VASP, after one in r²SCAN+rVV10 (72 atoms): 1,655 s on 32 vCPUs (AMD EPYC).", "a crystal's single points in VASP, in r²SCAN+rVV10, r²SCAN, PBEsol and the LDA, with Bader's charges by critic2, 3 runs (2 to 8 atoms): 55 to 168 s each on 8 vCPUs (AMD EPYC).", "a crystal's one-shot HSE06 single point in VASP, after one in r²SCAN+rVV10, 3 runs (2 to 8 atoms): 62 to 173 s each on 8 vCPUs (AMD EPYC).", "a film's single points in VASP, in r²SCAN+rVV10, r²SCAN, PBEsol and the LDA, with Bader's charges by critic2 (16 atoms): 164 s on 16 vCPUs (AMD EPYC).", "a film's one-shot HSE06 single point in VASP, after one in r²SCAN+rVV10 (16 atoms): 203 s on 16 vCPUs (AMD EPYC).", "a molecule's r²SCAN+rVV10 relaxation in VASP, and its single points in the other functionals (2 atoms): 239 s on 16 vCPUs (AMD EPYC)."]}